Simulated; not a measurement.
{"formula": "PaZrI6", "space_group": "P-31m", "property": "relaxed structure and formation energy", "method": {"name": "r²SCAN+rVV10", "program": "dft", "known_error": "On compounds of Pa to Cm in our tests, with or without rVV10, it missed over 50 measured formation enthalpies by 0.07 to 0.08 eV per atom and 147 volumes by 2.2% on average. Its competing phases and elements may have used any of our builds. Put on one zero, their energies agreed within 0.13 meV per atom in nine of ten, but about one magnetic run in fifty ended in another state."}, "notes": ["The values with spin–orbit coupling rest on a further run, with no atom moved and the spins started along c. All the others leave it out. With Pa to Cm we haven't tested the coupling's effect on the formation energy against measurement, and it can differ much between functionals and between programs.", "The hull is built from a list of measured and predicted phases of these elements, in the same method. Most of those were relaxed by a learned potential and then loosely by DFT, which in a few left the potential's cell as it was.", "In our tests the cohesive energies of 22 transition metals missed by 0.4 eV per atom on average, and a compound carries its elements' errors in proportion.", "In our tests the cohesive energies of Th to Cm missed by up to 1 eV per atom.", "Our list of phases has no other structure of this formula, so none was compared.", "Few compounds of Pa have been made, so a missing competing phase is likelier than usual.", "A partly filled 5f shell has several states in r²SCAN, and a calculation can end in one that is up to 0.1 eV per atom above the lowest, with another gap and another ranking of the magnetic orders.", "The moments on protactinium are the spins alone, without the orbital moment, which opposes the spin and is usually as large or larger. The real moments on protactinium, and their order, may be quite different, or they may vanish.", "Protactinium has no stable isotope, so this crystal is radioactive.", "Its gap is called direct or indirect in the zone of the magnetic cell, which is twice as large as the crystal's primitive cell and folds its bands. r²SCAN puts the filled 5f levels of protactinium too high and the empty ones too low, so the real gap may be much wider than r²SCAN's, as it was by 1.5 to 2 eV in our tests of three dioxides.", "With spin–orbit coupling a gap in r²SCAN+rVV10 is usually too narrow, so it needn't be nearer the real one than the gap without.", "r²SCAN+rVV10 can choose the wrong magnetic order, or give one to a crystal that really has none."], "values": {"formation_energy_eV_per_atom": -1.117, "energy_above_hull_meV_per_atom": 0, "cohesive_energy_eV_per_atom": 3.81, "band_gap_eV": 0.47, "gap_is_direct": true, "least_direct_gap_eV": 0.47, "density_g_per_cm3": 5.46, "volume_Å3_per_atom": 41.17, "magnetic_order": "antiferromagnetic", "kind_of_order_is_decided_in_this_method": true, "net_moment_μB_per_formula_unit": 0.0, "formation_energy_with_spin_orbit_eV_per_atom": -1.096, "band_gap_with_spin_orbit_eV": 0.37, "dimensions_of_bonding": 1, "is_polar": false, "nearest_neighbours_Å": {"Zr–I": 2.94, "Pa–I": 3.07}, "neighbours": {"Pa": "6 I at 3.07 Å and 2 Zr at 3.47 Å [PaI₆ octahedron]", "Zr": "6 I at 2.94 Å and 2 Pa at 3.47 Å [ZrI₆ octahedron]", "I": "1 Zr at 2.94 Å and 1 Pa at 3.07 Å"}, "lowest_mixture_of_other_formulas": [{"formula": "PaI3", "space_group": "Cmcm", "share_of_atoms": 0.5, "formation_energy_eV_per_atom": -1.118, "structure_is_by_analogy": true}, {"formula": "ZrI3", "space_group": "Pmmn", "share_of_atoms": 0.5, "formation_energy_eV_per_atom": -1.113, "structure_is_from": "the Materials Project"}], "energy_above_that_mixture_meV_per_atom": -2}, "structure": {"cell": {"a": 7.405, "c": 6.937}, "sites": [["Pa", "1a", 0, 0, 0], ["Zr", "1b", 0, 0, 0.5], ["I", "6k", 0.3313, 0, 0.2668]], "relaxed_in": "r²SCAN+rVV10", "before_relaxation": {"source": "a calculated one from the Alexandria database", "space_group": "C2/m", "cell": {"a": 8.208, "b": 13.997, "c": 6.861, "beta": 90.52}, "sites": [["Pa", "2a", 0, 0, 0], ["Zr", "2c", 0, 0, 0.5], ["I", "4i", 0.3012, 0, 0.2669], ["I", "8j", 0.1499, 0.1531, 0.7381]]}}, "notes_on_the_results": {"notes": ["DFT reaches this structure both by itself and after a learned potential has taken the relaxation's first steps. No distortion of lower symmetry was looked for, except any that an order of spins or orbitals brings, so the crystal may be unstable against one.", "The crystal's relaxation began in space group C2/m with 8 atoms in the primitive cell, and ended within 0.03 Å of the higher symmetry of space group P-31m.", "Through its 6 I, Pa shares faces with 2 Zr. Through its 6 I, Zr shares faces with 2 Pa.", "The strongest bonds, judged by their lengths, form chains, and the shortest contact between those is I–I at 4.09 Å.", "The formation energy is relative to tetragonal Pa, ω-Zr (lower in r²SCAN+rVV10 than its usual form) and solid I₂.", "Spin–orbit coupling changes the gap by at most a third, and on average narrows the direct gaps by under a third of the least one, so the bands are taken not to be inverted by it."]}, "run_times": {"relaxation_and_ground_state": ["The learned potential PET-MAD, first guess at the structure, which DFT may not use (8 atoms): 10 s on 4 vCPUs (AMD EPYC).", "r²SCAN+rVV10 single point, 5 runs (8 atoms): from 14 s (64 k-points, light settings) to 49 s (36 k-points, spin-polarised) on 4 vCPUs (Intel Xeon), summing to 2.9 min.", "r²SCAN+rVV10 single point, 11 runs (spin-polarised): from 9 s (8 atoms, 128 k-points) to 38 s (16 atoms, 40 k-points, light settings) on 16 vCPUs, summing to 3.5 min.", "r²SCAN+rVV10 relaxation, 7 runs (spin-polarised): from 16 s (8 atoms, 120 k-points, 2 steps) to 92 s (16 atoms, 36 k-points, 6 steps) on 16 vCPUs, summing to 4.8 min.", "r²SCAN+rVV10 relaxation, 2 runs (16 atoms, spin-polarised): 6.0 min (75 k-points, 2 steps) and 7.8 min (36 k-points, 6 steps) on 32 vCPUs (Intel Xeon).", "r²SCAN+rVV10 single point (16 atoms, 75 k-points, spin-polarised): 4.3 min on 16 vCPUs (Intel Xeon).", "r²SCAN+rVV10 single point with band energies, 3 runs (16 atoms, spin-polarised): from 52 s (18 k-points, bands at 11 k-points) to 2.8 min (75 k-points, bands at 142 k-points) on 16 vCPUs (Intel Xeon), summing to 5.8 min.", "r²SCAN+rVV10+SOC single point with band energies, 2 runs (16 atoms, 18 k-points): 1.8 min (bands at 11 k-points) and 2.1 min (with a search for the band edges over many further k-points) on 16 vCPUs (Intel Xeon).", "Together these used 14 vCPU-hours."]}}